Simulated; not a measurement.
{"formula": "TaNiS5", "space_group": "Cmcm", "property": "surface energy and work function", "of": {"face": "(0 4 1)", "termination": "S, with half a plane of Ni at 0.17 Å and S at 0.54 Å beneath it as cut"}, "method": {"name": "r²SCAN+rVV10 on a slab", "program": "dft", "known_error": "In our r²SCAN tests, work functions were 0.2 eV too low on average and up to 0.7 (37 faces of 16 crystals), and five elements' mean surface energies within 21% of measurement; compounds' are untested."}, "notes": ["The slab has no spin, so any moment that Ni would take up at the face is left out.", "The surface stress is rough: in our test on one face of a metal, it went from 0.8 to 1.9 N/m with the mesh and the thickness.", "Layers, chains or molecules can stay where the learned potential left them, with forces under the limit, so the outer atoms' moves are unsure.", "The cut isn't flat, but goes round some atoms.", "The slab is bare and stoichiometric. A learned potential (PET-OMat) chose its cut and starting positions, from which r²SCAN+rVV10 relaxed it. A reconstruction may have been missed, and no other thickness was tried.", "The values leave out spin–orbit coupling."], "caution": "Some of these results are doubtful; see the notes after them.", "structure": {"cell": {"a": 3.301, "b": 12.06, "c": 13.012}, "sites": [["Ni", "4a", 0, 0, 0], ["Ta", "4c", 0, 0.4976, 0.25], ["S", "4c", 0, 0.8445, 0.25], ["S", "8f", 0, 0.1032, 0.1437], ["S", "8f", 0, 0.3995, 0.0739]], "relaxed_in": "r²SCAN+rVV10", "starting_structure": "a guess, made by putting other elements into another crystal's structure, and relaxing or resizing it with learned potentials", "slab": {"atoms": 112, "thickness_A": 11.7, "surface_cell": {"a": 6.6, "b": 26.76, "gamma": 86.5}}}, "values": {"surface_energy_J_per_m2": 0.36, "work_function_eV": 5.73, "tensile_surface_stress_averaged_over_directions_N_per_m": -0.4, "outer_atoms_move_out_from_slab_middle_A": {"S": -0.04}}, "ground_state": {"method": "r²SCAN+rVV10", "program": "dft", "energy_above_hull_meV_per_atom": 83, "magnetic_order": "none"}, "notes_on_the_results": {"notes": ["Relaxing forms new S–S bonds of 2.00 Å.", "It moves S atoms by up to 4.9 Å, so the values are of a face that has rearranged, and may no longer end as it was cut.", "The cut breaks 4.5 Ta–S (2.50 Å) and 3.4 Ni–S (2.25 to 2.26 Å) bonds per nm², for the two new faces together.", "Another cut of this face gives 0.33 J/m², as the mean of its two sides."]}, "run_times": {"this_property": ["The learned potential PET-OMat, first guess at the structure, which DFT may not use (14 atoms): 10 s on 4 vCPUs (Intel Xeon).", "The learned potential PET-OMat, screening and relaxations of candidate slabs, 2 runs (at most 112 atoms): 5.8 min (1 face) and 12 min (15 faces) on 16 vCPUs (AMD EPYC).", "r²SCAN+rVV10 relaxation in a fixed cell, 3 runs (cell with vacuum): from 17 s (28 atoms, 33 k-points, 4 steps) to 9.7 min (112 atoms, 12 k-points, 25 steps) on 16 vCPUs, summing to 13 min.", "r²SCAN+rVV10 single point, 6 runs: from 17 s (14 atoms, 935 k-points) to 3.4 min (112 atoms, 27 k-points, cell with vacuum) on 16 vCPUs, summing to 10 min.", "Together these used 11 vCPU-hours.", "These runs were for 3 cuts of its faces together."]}}